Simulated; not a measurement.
{"material": "amorphous C₆₄H₂₆B₁₀ at 2.076 g/cm³", "family": "covalent amorphous films", "design": {"base": "C", "second": "H", "second_percent": 26, "third": "B", "third_percent": 10, "fourth": null, "fourth_percent": 0, "packing": 75}, "nominal_atomic_percent": {"B": 10.0, "C": 64.0, "H": 26.0}, "method": "One cell of this glass, which learned potentials quenched from the melt and DFT then relaxed. One cell's values scatter about the glass's. Springs hindered gas molecules from forming while it was hot, and where there is Si they also hinder any O from bonding to C or H. The density is an input. So fast a quench leaves far more dangling bonds than a real film has, and the composition may really crystallise or unmix. VASP then calculated the cells in r²SCAN+rVV10 at one k-point, without spin. A learned potential proposes how the ions follow a strain or a field, and directions in which it slides are pinned. That can leave one cell's modulus a fifth too high. The moduli are Voigt's averages, an upper bound. Neighbours are counted within 0.4 Å of the sum of their covalent radii but not across four-membered rings, and their means are over the atoms other than hydrogen. The mean bond length averages each kind of bond's median, and leaves out bonds to hydrogen. The formation energy is from the elements' crystals and molecules, with no correction. The electrons' responses are plain r²SCAN's. The spectrum is of independent electrons on a finer mesh, with the empty bands raised by HSE06's shift. The index is at 633 nm, from ε∞ in a finite field, with that spectrum's dispersion.", "check_against_measurements": {"summary": "Against measurements on deposited films, at their measured densities, this method's mean error, and its root-mean-square error in a change, were: Young's modulus 15% high and 31% (9 cases, and 4 with no value); index 31% high and 76% (10 cases, and 7 with no value); dielectric constant κ 4% low and 23% (13 cases, and 1 with no value). Over amorphous materials of all sorts, they were 1% high and 2% for 50 bond lengths, and 1% high and 13% for 53 coordination numbers. The index did no better than predicting no change. No formation energy or thermal conductivity was compared.", "properties": {"Young's modulus": {"bar": "missed, with an error in a change of 31%, against a bar of 22% and 143% for predicting no change", "least_change_taken_as_resolved": "37%"}, "dielectric constant κ": {"bar": "missed, with an error in a change of 23%, against a bar of 15% and 40% for predicting no change", "least_change_taken_as_resolved": "27%"}, "mean bond length": {"bar": "missed, with an error in a change of 2.7% among films, against a bar of 2% and 22% for predicting no change", "least_change_taken_as_resolved": "4%"}, "mean coordination number": {"bar": "missed, with an error in a change of 13% (15% among films), against a bar of 10% and 69% for predicting no change", "least_change_taken_as_resolved": "17%"}}, "failed": {"refractive index": "an error in a change of 76%, against a bar of 3.5% and 18% for predicting no change"}}, "atoms_in_the_cell": {"B": 12, "C": 78, "H": 32}, "density_g_per_cm3": 2.076, "youngs_modulus_gpa": 214.874, "mean_coordination": 3.444, "mean_bond_length_angstrom": 1.499, "formation_energy_ev_per_atom": 0.296, "pressure_gpa": 6.39, "bulk_modulus_gpa": 147.714, "shear_modulus_gpa": 85.433, "hse06_gap_between_levels_at_gamma_ev": 0.391, "failures": ["It gave no response to a field. Its gap in r²SCAN is under 0.25 eV, which is too narrow for a finite field."], "structure_from_the_learned_potential": {"cubic_cell_side_angstrom": 9.579, "positions_angstrom": {"B": [[6.976, 5.317, 8.156], [9.576, 7.185, 4.893], [2.781, 6.767, 6.339], [8.242, 2.311, 2.762], [6.807, 8.91, 5.643], [8.802, 0.253, 3.928], [7.09, 4.357, 4.751], [1.957, 5.615, 1.524], [1.233, 2.285, 8.986], [7.996, 6.295, 2.947], [4.302, 4.347, 5.391], [1.92, 1.178, 3.151]], "C": [[4.352, 7.938, 0.788], [5.166, 5.487, 6.101], [2.096, 5.579, 5.589], [0.844, 5.817, 4.806], [0.142, 0.583, 1.589], [1.605, 8.588, 7.957], [6.065, 8.246, 2.507], [8.011, 4.415, 7.623], [6.263, 3.024, 4.724], [8.174, 1.66, 4.2], [2.459, 8.126, 5.568], [1.489, 4.809, 0.208], [2.763, 7.994, 8.517], [4.076, 0.023, 2.577], [0.503, 0.292, 2.998], [8.848, 8.694, 8.335], [9.529, 4.717, 0.128], [8.648, 1.511, 1.495], [4.816, 8.568, 1.999], [6.467, 6.723, 0.62], [4.133, 4.556, 1.028], [0.933, 9.521, 0.545], [8.131, 7.226, 4.272], [6.819, 0.909, 6.076], [7.386, 6.014, 9.465], [5.695, 2.093, 0.97], [4.53, 1.784, 7.207], [4.108, 2.163, 3.942], [4.694, 0.959, 3.433], [2.807, 4.434, 5.238], [9.247, 4.424, 1.666], [1.4, 8.365, 6.593], [6.366, 5.703, 5.219], [2.741, 2.341, 3.822], [0.591, 2.44, 5.595], [6.926, 7.237, 1.925], [2.072, 3.394, 0.145], [5.446, 5.458, 7.637], [6.622, 9.103, 3.441], [0.751, 3.409, 4.421], [8.137, 1.407, 6.502], [0.141, 8.01, 6.181], [3.452, 3.297, 0.572], [6.876, 1.408, 8.422], [2.254, 9.219, 0.963], [3.358, 5.301, 2.078], [8.284, 3.791, 2.588], [8.235, 1.652, 7.828], [7.784, 8.719, 4.239], [9.141, 5.964, 1.873], [5.181, 7.078, 0.077], [8.891, 1.831, 5.437], [4.255, 2.185, 0.53], [6.804, 2.434, 9.558], [6.006, 0.73, 3.746], [2.678, 0.122, 2.265], [0.55, 8.996, 8.81], [7.321, 6.781, 5.424], [4.903, 3.176, 4.606], [0.037, 4.694, 4.397], [3.115, 8.377, 0.252], [2.188, 3.477, 4.405], [7.381, 7.645, 6.585], [1.839, 8.014, 4.195], [8.666, 8.112, 7.073], [6.736, 1.62, 4.651], [0.926, 6.592, 2.235], [3.417, 7.029, 7.779], [8.259, 4.679, 3.758], [4.737, 0.363, 7.586], [1.225, 6.859, 3.708], [4.805, 6.714, 8.233], [8.829, 6.058, 0.343], [9.159, 2.369, 8.765], [5.916, 1.205, 7.251], [1.736, 9.208, 3.359], [8.262, 2.181, 0.356], [9.158, 3.987, 8.414]], "H": [[4.927, 4.586, 8.049], [4.666, 0.057, 8.613], [5.984, 5.875, 4.184], [3.799, 1.277, 0.176], [0.407, 2.828, 3.556], [4.562, 6.403, 5.935], [1.385, 1.687, 5.544], [3.228, 8.891, 5.578], [4.24, 2.511, 7.949], [0.729, 2.933, 6.551], [6.715, 7.405, 7.386], [5.85, 2.686, 1.874], [0.471, 4.088, 7.773], [0.632, 3.995, 2.025], [5.647, 8.604, 5.437], [1.857, 1.572, 8.265], [5.28, 7.543, 7.676], [7.933, 3.884, 6.671], [9.319, 6.885, 9.404], [5.874, 1.056, 1.249], [6.844, 0.46, 8.977], [3.23, 4.665, 2.953], [0.986, 7.561, 1.739], [5.157, 4.371, 1.332], [6.697, 3.441, 9.154], [4.442, 9.205, 6.865], [4.195, 5.196, 0.153], [3.877, 6.184, 2.453], [4.08, 1.925, 6.242], [1.864, 5.365, 8.902], [7.849, 7.807, 1.706], [8.005, 8.762, 9.006]]}}, "structure_relaxed_by_dft": {"cubic_cell_side_angstrom": 9.579, "positions_angstrom": {"B": [[6.968, 5.269, 8.18], [0.003, 7.225, 4.849], [2.822, 6.812, 6.284], [8.217, 2.292, 2.789], [6.78, 8.861, 5.661], [8.763, 0.216, 3.907], [7.11, 4.322, 4.712], [1.966, 5.69, 1.508], [1.207, 2.322, 8.995], [7.989, 6.283, 2.944], [4.34, 4.361, 5.368], [1.951, 1.198, 3.14]], "C": [[4.33, 7.926, 0.795], [5.206, 5.467, 6.095], [2.15, 5.613, 5.594], [0.924, 5.824, 4.75], [0.151, 0.614, 1.594], [1.625, 8.617, 7.925], [6.006, 8.188, 2.546], [8.021, 4.386, 7.636], [6.271, 3.0, 4.717], [8.157, 1.622, 4.216], [2.489, 8.168, 5.509], [1.505, 4.84, 0.214], [2.798, 8.033, 8.477], [4.063, 0.04, 2.553], [0.448, 0.221, 2.973], [8.859, 8.726, 8.306], [9.551, 4.732, 0.12], [8.649, 1.55, 1.531], [4.774, 8.533, 2.019], [6.433, 6.666, 0.644], [4.146, 4.52, 1.152], [0.951, 0.0, 0.507], [8.15, 7.212, 4.243], [6.811, 0.849, 6.087], [7.378, 5.989, 9.467], [5.695, 2.058, 0.969], [4.554, 1.85, 7.183], [4.115, 2.184, 3.904], [4.689, 0.967, 3.398], [2.828, 4.416, 5.302], [9.265, 4.421, 1.656], [1.416, 8.372, 6.568], [6.412, 5.674, 5.223], [2.739, 2.349, 3.848], [0.559, 2.441, 5.634], [6.872, 7.155, 1.972], [2.079, 3.407, 0.188], [5.45, 5.436, 7.635], [6.563, 9.056, 3.471], [0.755, 3.421, 4.497], [8.132, 1.371, 6.512], [0.156, 8.021, 6.155], [3.448, 3.29, 0.639], [6.876, 1.38, 8.432], [2.269, 9.276, 0.914], [3.326, 5.34, 2.118], [8.296, 3.764, 2.583], [8.248, 1.612, 7.845], [7.764, 8.687, 4.231], [9.137, 5.97, 1.867], [5.165, 7.036, 0.089], [8.871, 1.818, 5.461], [4.255, 2.17, 0.53], [6.802, 2.41, 9.557], [5.982, 0.707, 3.751], [2.677, 0.184, 2.21], [0.564, 9.029, 8.779], [7.346, 6.75, 5.425], [4.927, 3.211, 4.509], [0.094, 4.735, 4.377], [3.132, 8.397, 0.221], [2.204, 3.484, 4.466], [7.407, 7.612, 6.59], [1.847, 8.053, 4.167], [8.691, 8.103, 7.065], [6.719, 1.571, 4.674], [0.899, 6.636, 2.208], [3.451, 7.067, 7.742], [8.294, 4.692, 3.735], [4.695, 0.413, 7.553], [1.194, 6.898, 3.685], [4.809, 6.701, 8.235], [8.822, 6.06, 0.332], [9.149, 2.341, 8.788], [5.913, 1.207, 7.254], [1.717, 9.214, 3.313], [8.254, 2.191, 0.377], [9.206, 3.99, 8.404]], "H": [[4.893, 4.579, 8.041], [4.577, 0.103, 8.576], [6.037, 5.84, 4.182], [3.805, 1.289, 0.098], [0.394, 2.863, 3.609], [4.615, 6.393, 5.905], [1.364, 1.695, 5.581], [3.216, 8.981, 5.506], [4.282, 2.571, 7.945], [0.676, 2.905, 6.606], [6.764, 7.343, 7.406], [5.858, 2.65, 1.874], [0.517, 4.11, 7.76], [0.64, 3.984, 2.047], [5.629, 8.526, 5.447], [1.818, 1.715, 8.161], [5.304, 7.559, 7.718], [7.925, 3.844, 6.694], [9.301, 6.895, 9.393], [5.888, 1.014, 1.228], [6.83, 0.43, 8.983], [3.059, 4.708, 2.977], [0.927, 7.609, 1.708], [5.128, 4.278, 1.56], [6.682, 3.412, 9.121], [4.399, 9.268, 6.814], [4.346, 5.13, 0.274], [3.872, 6.18, 2.561], [4.108, 2.023, 6.216], [1.9, 5.361, 8.894], [7.77, 7.771, 1.724], [8.02, 8.789, 8.986]]}}, "run_times": ["melt and quenches on learned NEPs in LAMMPS, and an anneal on PET-MAD-S 1.6, 6 runs (122 to 123 atoms): 4,081 to 8,553 s each on 4 vCPUs (AMD EPYC, Intel Xeon).", "r²SCAN+rVV10 relaxation in VASP, 6 runs (122 to 123 atoms): 299 to 812 s each on 16 vCPUs (AMD EPYC, Intel Xeon).", "a step, with no result, 4 runs: 35 to 68 s each on 16 vCPUs (AMD EPYC, Intel Xeon).", "r²SCAN+rVV10 elastic constants in VASP, 6 runs (122 to 123 atoms): 442 to 987 s each on 16 vCPUs (AMD EPYC, Intel Xeon).", "HSE06 levels in VASP, 4 runs (122 to 123 atoms): 49 to 76 s each on 16 vCPUs (AMD EPYC, Intel Xeon).", "r²SCAN optical spectrum in VASP, 4 runs (122 to 123 atoms): 230 to 422 s each on 16 vCPUs (AMD EPYC, Intel Xeon)."]}